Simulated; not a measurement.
{"formula": "Sr3HfV2O9", "space_group": "C2", "property": "effective masses", "method": {"name": "r²SCAN+U without spin–orbit coupling or phonons, as the bare bands' conductivity masses, averaged over each edge's carriers at 300 K", "program": "The DFT code and BoltzTraP2 26.3.1"}, "notes": ["A carrier's mass is the harmonic mean over directions.", "The distance to the next band is the least at one k-point, among the states within 0.1 eV of the edge.", "The moments are held in their order, which a real crystal may have lost at 300 K. Another order, even of nearly the same energy, can halve or double a heavy mass.", "Values are capped at 50 mₑ. A heavier mass is only rough, and the interpolation's noise can make it far too light.", "These masses can depend strongly on the U, and with the same U two codes differed by a quarter in one of our tests. Real carriers in such a crystal may hop as small polarons, which are left out.", "The remaining notes are on the crystal's structure and ground state.", "r²SCAN+U can choose the wrong magnetic order, or give one to a crystal that really has none.", "A U can give moments to a compound with one d electron that really has none, as it does the metal SrVO₃, and VO₂, whose ions really pair.", "With a U, an order of the d orbitals can distort a crystal far more than it really does."], "caution": "Some of these results are doubtful; see the notes after them.", "values": {"electron_mass_mₑ": 1.5, "electron_masses_by_direction_mₑ": {"along b": 0.67, "at 21° from [101]": 2.1, "along [10−1]": "over 50"}, "electron_density_of_states_mass_mₑ": 3.0, "effective_density_of_conduction_states_at_300_K_per_cm3": 1.3e+20, "distance_to_the_next_conduction_band_of_its_spin_eV": 0.52, "hole_mass_mₑ": 3.8, "hole_masses_by_direction_mₑ": {"along c": 3.1, "along b": 3.5, "normal to the bc plane": 5.2}, "hole_density_of_states_mass_mₑ": 4.1, "effective_density_of_valence_states_at_300_K_per_cm3": 2.1e+20, "distance_to_the_next_valence_band_of_its_spin_eV": 0.0}, "structure": {"cell": {"a": 9.714, "b": 5.549, "c": 6.838, "beta": 90.98}, "sites": [["Sr", "2a", 0, 0, 0], ["Sr", "4c", 0.1658, 0.5008, 0.3278], ["Hf", "2b", 0, 0.0014, 0.5], ["V", "4c", 0.1664, 0.5032, 0.8401], ["O", "2a", 0, 0.4882, 0], ["O", "4c", 0.0863, 0.7483, 0.6791], ["O", "4c", 0.0892, 0.2658, 0.6732], ["O", "4c", 0.1697, 0.0034, 0.3262], ["O", "4c", 0.2499, 0.718, 0.0044]], "relaxed_in": "r²SCAN+U (U = 1 eV on V)", "starting_structure": "a calculated one from the Alexandria database"}, "ground_state": {"method": "r²SCAN+U", "program": "dft", "energy_above_hull_meV_per_atom": 19, "magnetic_order": "antiferromagnetic"}, "notes_on_the_results": {"notes": ["Electrons: 0.67 mₑ along b, 2.15 at 21° from [101] and 67 along [10−1], with a harmonic mean of 1.51. Their density-of-states mass, with all bands and valleys, is 3.01 mₑ. At the edge's own wavevector, the next band of its spin lies 0.67 eV higher. Among the states within 0.1 eV of the edge, that vertical distance falls to about 0.52 eV.", "The gap of these bands, 0.75 eV, is well under HSE06's, 2.22, but HSE06 can overstate the gaps of such compounds, so either may be the nearer.", "The magnetic cell is twice as large as the crystal's primitive cell. That folds the bands, so the next band can be the same one, brought from another wavevector.", "The remaining notes are on the crystal's structure and ground state.", "The crystal's relaxation began in space group P-3m1 with 15 atoms in the primitive cell, and didn't keep that symmetry."], "on_the_method": {"known_error": "We have no test on magnets or on bands as narrow as its holes', whose masses depend strongly on the functional and the U, and whose real carriers often hop as small polarons."}}, "run_times": {"this_property": ["r²SCAN+U single point with band energies, 5 runs (30 atoms, 120 k-points, spin-polarised): from 2.0 min (bands at 48 k-points) to 5.2 min (bands at 320 k-points) on 16 vCPUs (AMD EPYC), summing to 21 min.", "BoltzTraP2, band interpolation and Boltzmann transport (30 atoms, 6 bands, 554 irreducible k-points): 4 s on 4 vCPUs (AMD EPYC).", "Together these used 5.7 vCPU-hours."]}}